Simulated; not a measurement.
{"formula": "AuSBr", "space_group": "P2_1/c", "property": "relaxed structure and formation energy", "method": {"name": "r²SCAN+rVV10", "program": "our DFT code", "known_error": "On layered crystals in our tests, it missed measured formation enthalpies by 0.08 eV per atom and volumes by 1.9% on average. Its competing phases and elements may have used any of our builds. Put on one zero, their energies agreed within 0.13 meV per atom in nine of ten, but about one magnetic run in fifty ended in another state."}, "notes": ["A learned potential took the relaxation's first steps, and DFT finished it. No distortion of lower symmetry was looked for, except any that an order of spins or orbitals brings, so the crystal may be unstable against one.", "The values with spin–orbit coupling rest on a further run, with no atom moved. All the others leave it out. In our tests on six compounds, our DFT code and VASP differed by 0.01 eV per atom on average in the coupling's effect on the formation energy.", "The hull is built from a list of measured and predicted phases of these elements, in the same method. Most of those were relaxed by a learned potential and then loosely by DFT, which in a few left the potential's cell as it was.", "In our tests the cohesive energies of 22 transition metals missed by 0.4 eV per atom on average, and a compound carries its elements' errors in proportion.", "The formation energy is relative to fcc Au, orthorhombic S₈ and solid Br₂.", "In our tests on compounds of Rh, Ir, Pd, Pt or Au with oxygen or a halogen, the gap in r²SCAN+rVV10 was typically 30 to 50% narrower than HSE06's, which may itself be too wide."], "structure": {"cell": {"a": 6.588, "b": 7.248, "c": 6.504, "beta": 107.22}, "sites": [["Au", "4e", 0.0323, 0.1254, 0.278], ["S", "4e", 0.1657, 0.6453, 0.9727], ["Br", "4e", 0.3242, 0.0892, 0.1117]], "relaxed_in": "r²SCAN+rVV10", "before_relaxation": {"source": "a calculated one from the Alexandria database", "space_group": "P2_1/c", "cell": {"a": 7.093, "b": 7.428, "c": 6.61, "beta": 106.24}, "sites": [["Au", "4e", 0.0355, 0.1244, 0.2799], ["S", "4e", 0.1465, 0.6476, 0.967], ["Br", "4e", 0.3044, 0.0773, 0.1062]]}}, "values": {"formation_energy_eV_per_atom": -0.115, "energy_above_hull_meV_per_atom": 18, "cohesive_energy_eV_per_atom": 2.91, "band_gap_eV": 1.23, "gap_is_direct": false, "least_direct_gap_eV": 1.32, "density_g_per_cm3": 6.92, "volume_Å3_per_atom": 24.72, "magnetic_order": "none", "formation_energy_with_spin_orbit_eV_per_atom": -0.127, "band_gap_with_spin_orbit_eV": 1.22, "least_direct_gap_with_spin_orbit_eV": 1.29, "dimensions_of_bonding": 2, "is_polar": false, "nearest_neighbours_Å": {"Au–S": 2.36, "Au–Br": 2.48}, "neighbours": {"Au": "3 S (1 at 2.36, 1 at 2.37 and 1 at 2.42 Å) and 3 Br (1 at 2.48, 1 at 3.20 and 1 at 3.29 Å) [AuS₃Br square, angles 83 to 97°]", "S": "3 Au (1 at 2.36, 1 at 2.37 and 1 at 2.42 Å)", "Br": "3 Au (1 at 2.48, 1 at 3.20 and 1 at 3.29 Å)"}, "shortest_distances_of_other_pairs_Å": {"Au–Au": 3.54}, "lowest_mixture_of_other_formulas": [{"formula": "AuS", "space_group": "C2/m", "share_of_atoms": 0.4, "formation_energy_eV_per_atom": -0.089, "structure_is_from": "our own calculations"}, {"formula": "AuS2Br2", "space_group": "P-1", "share_of_atoms": 0.333, "formation_energy_eV_per_atom": -0.107, "structure_is_from": "Alexandria"}, {"formula": "AuBr3", "space_group": "P2_1/c", "share_of_atoms": 0.267, "formation_energy_eV_per_atom": -0.172, "structure_is_from": "the Materials Project"}], "energy_above_that_mixture_meV_per_atom": 2}, "notes_on_the_results": {"notes": ["Through its 3 S and 3 Br, Au shares edges with 6 Au.", "The strongest bonds, judged by their lengths, form layers, and the shortest contact between those is Br–Br at 3.34 Å.", "The crystal lies 18 meV per atom above another structure of this formula, one from our own calculations in space group R-3. That structure has a formation energy of −0.133 eV per atom and 27.2 Å³ per atom, and is listed with 18 atoms in its primitive cell. On its own mesh of k-points, that structure's gap is 1.2 eV in r²SCAN+rVV10.", "No moments survive from a start with parallel spins.", "The band gap is indirect, from a point near k = (0.06, 0, −0.06) to a point near k = (0, 0.42, 0). The least direct gap lies at a point near k = (0.36, 0.42, −0.03). Here k is in the reciprocal axes of the conventional cell."]}, "run_times": {"relaxation_and_ground_state": ["The learned potential PET-MAD, first guess at the structure, which DFT may not use (12 atoms): 13 s on 4 vCPUs (AMD EPYC).", "Our DFT code, r²SCAN+rVV10 single point, 2 runs (12 atoms): 6 s (3×3×3 k-mesh) and 26 s (36 k-points, spin-polarised) on 4 vCPUs.", "Our DFT code, r²SCAN+rVV10 relaxation, 2 runs (12 atoms): 9 s (144 k-points, 2 steps) and 11 s (36 k-points, 9 steps) on 16 vCPUs (AMD EPYC).", "Our DFT code, r²SCAN+rVV10 single point with band energies, 3 runs (12 atoms, 36 k-points): from 6 s (bands at 49 k-points) to 24 s (bands at 86 k-points) on 16 vCPUs, summing to 38 s.", "Our DFT code, r²SCAN+rVV10+SOC single point with band energies (12 atoms, 3×3×3 k-mesh, bands at 17 k-points): 9 s on 16 vCPUs (AMD EPYC).", "Together these used 21 vCPU-minutes."]}}